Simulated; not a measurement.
{"formula": "Be5Te3Se2", "space_group": "I-4m2", "property": "point defect", "of": {"defect": "Be vacancy", "site": ["Be", "2a", 0, 0, 0]}, "method": {"name": "HSE06 supercell at one k-point, with the atoms held where r²SCAN left them after a search in PBEsol, and corrected for its size", "program": "VASP 6.6.1, with our DFT code for the band gap and the permittivities, and pydefect 0.10.1 for the correction", "known_error": "This sort of defect wasn't checked systematically, but donors' levels deeper than 0.1 eV were 0.3 eV from measured ones on average, and anion vacancies' 0.5 eV; it binds localised holes less deeply than our study in r²SCAN, by up to 2 eV in the widest gaps."}, "notes": ["At a charge of 0 or above, the vacancy's holes can bond the anions around it in many ways. So further starting structures brought those anions together, or moved one towards the empty site. The most promising new structures, if any, were also relaxed in r²SCAN, and count where it finds them clearly lower. A still lower one isn't ruled out.", "The remaining notes are on the crystal's structure and ground state.", "The gap in r²SCAN is typically 20 to 30% too narrow, by our tests.", "With spin–orbit coupling a gap in r²SCAN is usually too narrow, so it needn't be nearer the real one than the gap without."], "caution": "Some of these results are doubtful; see the notes after them.", "values": {"host_band_gap_eV": 2.66, "stable_charges": [0, -1, -2], "further_charges_may_be_stable": true, "transition_levels": [{"charges": "0/-1", "above_valence_band_eV": null, "below_conduction_band_eV": null}, {"charges": "-1/-2", "above_valence_band_eV": 0.55, "below_conduction_band_eV": 2.11}]}, "structure": {"cell": {"a": 3.871, "c": 27.197}, "sites": [["Be", "2a", 0, 0, 0], ["Be", "4e", 0, 0, 0.1968], ["Be", "4e", 0, 0, 0.4098], ["Te", "2c", 0, 0.5, 0.25], ["Te", "4f", 0, 0.5, 0.6437], ["Se", "4f", 0, 0.5, 0.0451]], "relaxed_in": "r²SCAN", "starting_structure": "a calculated one, made by putting other elements into a structure from the Materials Project or the Crystallography Open Database and relaxing it with the learned potential PET-OMat"}, "ground_state": {"method": "r²SCAN", "program": "our DFT code", "energy_above_hull_meV_per_atom": 34, "magnetic_order": "none"}, "notes_on_the_results": {"notes": ["Charges from +2 to −2 were calculated, in a supercell of 90 atoms whose images lie 11.6 Å apart. There, at one mean-value k-point, away from Γ, VASP relaxed 14 defect structures with PBEsol, and then, with r²SCAN, the best at each charge that the defect held. A relaxation stops, often at its first step in the second functional, once it is predicted to gain under 4 meV more in the first or 8 meV in the second, and that gain is counted. One that runs out of steps may have up to 50 meV left. The size correction (after Kumagai and Oba) uses a static permittivity of 8.0 to 8.2 by axis. Of three sites it is on the one that is lowest at a charge of −2, by 0.04 and 0.08 eV in PBEsol. Its other charges were started only there, and on another site its levels may differ.", "VASP then ran HSE06 on two of the defect's structures and on the perfect cell, with the atoms held. Those are the states that were stable in r²SCAN or might become so, and the hybrid hasn't tested any other charge. The valence-band top is the perfect cell's highest level, moved by r²SCAN's step from its k-point to the true top, and the gap of 2.7 eV is HSE06's by our DFT code. These values leave out spin–orbit coupling, which narrows the ground state's gap by 0.27 eV.", "As the Fermi level rises through the gap, the defect's charge goes from 0 to −1, then −2. (0/−1) isn't settled: at a charge of 0, a further hole may well be held like the one before it, but this method can't show by how much. (−1/−2) lies 0.55 eV above the valence-band top and 2.11 eV below the conduction-band bottom. It isn't known whether the defect can turn positive.", "Counting from the valence-band top, the study from r²SCAN's energies, in the same gap, has (0/−1) not settled; (−1/−2) at 0.76 eV. That study's energy at a charge of −1 isn't plain r²SCAN's, whose self-interaction tends to spread a carrier. The trapped hole's energy is taken from its orbital, as calculated in the same structure without that carrier.", "At a charge of −2, its 4 nearest Se (at first 2.29 Å away) move about 0.05 Å outwards. At a charge of −1, with one unpaired electron, its 4 nearest Se (at first 2.29 Å away) move about 0.1 Å outwards.", "At a charge of −1 a carrier has a wide orbital, which in so small a cell gains up to 0.07 eV too much by exchange with itself, so it may be bound that much less. With self-interaction taken out, the study in r²SCAN traps a hole 0.76 eV from the valence-band top, at a charge of −1. Methods can differ by half an eV or more on such a carrier, even on one structure.", "HSE06 often makes so wide a gap too narrow, by a few tenths of an eV or, in the widest, by over 2 eV, so levels may lie further from one edge or both than is given, and one just inside the true gap may be missed."]}, "run_times": {"this_property": ["Our DFT code, r²SCAN single point (10 atoms, 49 k-points): 9 s on 4 vCPUs (AMD EPYC).", "Our DFT code, HSE06 single point with band energies (10 atoms, 49 k-points, bands at 3 k-points): 67 s on 16 vCPUs (AMD EPYC).", "Our DFT code, r²SCAN single point with band energies (10 atoms, 144 k-points, bands at 4 k-points): 11 s on 4 vCPUs (AMD EPYC).", "Our DFT code, r²SCAN DFPT Γ-point phonons, permittivity and Born charges with their ground state (10 atoms, 81 k-points, further k-points of its own for the field's response): 34 s on 16 vCPUs (AMD EPYC).", "pydefect, finite-size charge corrections, 15 runs: 2 to 4 s each on 4 vCPUs (AMD EPYC), summing to 41 s.", "Its runs, timed or not, include those on the perfect crystal, and the semilocal search for the defect's structures."]}}